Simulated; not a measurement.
{"series": "A metal's adatom takes a ligand from the terrace and desorbs (the metal and its face: Nb on Nb(110); the element that it takes: Cl; its other ligands, which are O atoms: 1; the atoms of that element on the cell's terrace: 6)", "what_changes": "the atoms of that element that it already has", "about": "These values are gathered from the members' own records, and the series may have further members that aren't given here. A pair of members is compared in the methods that have both. The methods disagree on it if two put it in opposite orders, each by more than any stated margin, and it's otherwise too close to tell if one is within that margin. Signs are counted likewise. A percentage is null where the mean size is within the margin. Agreement between methods doesn't show that they're right.", "quantities": [{"quantity": "the barrier to the ligand's uptake, from the lowest earlier minimum, in eV", "methods_and_checks": ["Plane-wave PAW DFT on slabs in the DFT code, with no zero-point terms. A learned potential proposed the structures, r²SCAN+rVV10 converged them, and any other method is a single point on those. This sort of step hasn't been checked against measurements. In a related check of 14 measured bonds of H, O, Cl and I atoms to metals, r²SCAN+rVV10 overbound by a mean 12% (28% in the four with a halogen), where RPBE erred by 5%. RPBE has no dispersion term, so can put a state that dispersion binds, as it does a large adsorbed molecule, far too high. The methods' agreement is therefore also counted without it. Each member's path starts from just one arrangement. So a difference of several tenths of an eV, or as much as a barrier itself, may only reflect the side from which the ligand comes, or a missed path."], "members": [{"member": "0", "note": "Its own record lists a doubt. The barrier's saddle is that of the approach across the terrace, with the new bond's atoms still 4.3 Å apart.", "r²SCAN+rVV10": 0.43, "rev-vdW-DF2": 0.35, "RPBE": 0.32}, {"member": "1", "note": "Its own record lists a doubt. The barrier's saddle is that of the approach across the terrace, with the new bond's atoms still 4.0 Å apart. The new bond forms over another saddle than the barrier's, which r²SCAN+rVV10 puts at +0.48 eV from the surface before the step.", "r²SCAN+rVV10": 0.55, "rev-vdW-DF2": 0.45, "RPBE": 0.43}, {"member": "2", "note": "Its own record lists a doubt. Its saddle is very loose, or another motion's. It counts from a form of the surface 0.12 eV below the prepared one. One of its adsorbed product's ligands still sits in a hollow of the terrace. At the barrier's saddle another adsorbed Cl moves most. The new bond forms over another saddle than the barrier's, which r²SCAN+rVV10 puts at +0.50 eV from the surface before the step.", "r²SCAN+rVV10": 0.54, "rev-vdW-DF2": 0.44, "RPBE": 0.4}], "agreement": {"margin": 0.03, "all methods but RPBE": {"on_each_member's_sign": {"agree": 3, "disagree": 0}, "on_each_pair's_order": {"agree": 2, "disagree": 0, "too_close_to_tell": 1}}, "all methods": {"on_each_member's_sign": {"agree": 3, "disagree": 0}, "on_each_pair's_order": {"agree": 2, "disagree": 0, "too_close_to_tell": 1}}, "rev-vdW-DF2 against r²SCAN+rVV10": {"on_each_member's_sign": {"agree": 3, "disagree": 0}, "on_each_pair's_order": {"agree": 2, "disagree": 0, "too_close_to_tell": 1}, "mean_difference": -0.0933, "mean_absolute_difference_as_percent_of_the_mean_size": 18.4, "mean_absolute_difference_in_changes_between_members_as_percent_of_their_mean_size": 16.7}, "RPBE against r²SCAN+rVV10": {"on_each_member's_sign": {"agree": 3, "disagree": 0}, "on_each_pair's_order": {"agree": 2, "disagree": 0, "too_close_to_tell": 1}, "mean_difference": -0.123, "mean_absolute_difference_as_percent_of_the_mean_size": 24.3, "mean_absolute_difference_in_changes_between_members_as_percent_of_their_mean_size": 25.0}}}, {"quantity": "the reaction energy of the ligand's uptake, to the lowest adsorbed product found, in eV", "methods_and_checks": ["Plane-wave PAW DFT on slabs in the DFT code, with no zero-point terms. A learned potential proposed the structures, r²SCAN+rVV10 converged them, and any other method is a single point on those. This sort of step hasn't been checked against measurements. In a related check of 14 measured bonds of H, O, Cl and I atoms to metals, r²SCAN+rVV10 overbound by a mean 12% (28% in the four with a halogen), where RPBE erred by 5%. RPBE has no dispersion term, so can put a state that dispersion binds, as it does a large adsorbed molecule, far too high. The methods' agreement is therefore also counted without it."], "members": [{"member": "0", "note": "Its own record lists a doubt.", "r²SCAN+rVV10": -0.14, "rev-vdW-DF2": -0.17, "RPBE": -0.08}, {"member": "1", "note": "Its own record lists a doubt.", "r²SCAN+rVV10": 0.19, "rev-vdW-DF2": 0.16, "RPBE": 0.19}, {"member": "2", "note": "Its own record lists a doubt. It counts from a form of the surface 0.12 eV below the prepared one. One of its adsorbed product's ligands still sits in a hollow of the terrace.", "r²SCAN+rVV10": -0.07, "rev-vdW-DF2": -0.06, "RPBE": 0.03}], "agreement": {"margin": 0.03, "all methods but RPBE": {"on_each_member's_sign": {"agree": 3, "disagree": 0}, "on_each_pair's_order": {"agree": 3, "disagree": 0}}, "all methods": {"on_each_member's_sign": {"agree": 2, "disagree": 0, "too_close_to_tell": 1}, "on_each_pair's_order": {"agree": 3, "disagree": 0}}, "rev-vdW-DF2 against r²SCAN+rVV10": {"on_each_member's_sign": {"agree": 3, "disagree": 0}, "on_each_pair's_order": {"agree": 3, "disagree": 0}, "mean_difference": -0.0167, "mean_absolute_difference_as_percent_of_the_mean_size": 17.5, "mean_absolute_difference_in_changes_between_members_as_percent_of_their_mean_size": 12.1}, "RPBE against r²SCAN+rVV10": {"on_each_member's_sign": {"agree": 2, "disagree": 0, "too_close_to_tell": 1}, "on_each_pair's_order": {"agree": 3, "disagree": 0}, "mean_difference": 0.0533, "mean_absolute_difference_as_percent_of_the_mean_size": 40.0, "mean_absolute_difference_in_changes_between_members_as_percent_of_their_mean_size": 30.3}}}, {"quantity": "the desorption energy of the lowest adsorbed product found, in eV", "methods_and_checks": ["Plane-wave PAW DFT on slabs in the DFT code, with no zero-point terms. A learned potential proposed the structures, r²SCAN+rVV10 converged them, and any other method is a single point on those. This sort of step hasn't been checked against measurements. In a related check of 14 measured bonds of H, O, Cl and I atoms to metals, r²SCAN+rVV10 overbound by a mean 12% (28% in the four with a halogen), where RPBE erred by 5%. RPBE has no dispersion term, so can put a state that dispersion binds, as it does a large adsorbed molecule, far too high. The methods' agreement is therefore also counted without it."], "members": [{"member": "0", "note": "Its own record lists a doubt.", "r²SCAN+rVV10": 5.74, "rev-vdW-DF2": 5.46, "RPBE": 3.72}, {"member": "1", "note": "Its own record lists a doubt.", "r²SCAN+rVV10": 5.13, "rev-vdW-DF2": 4.67, "RPBE": 2.61}, {"member": "2", "note": "Its own record lists a doubt. One of its adsorbed product's ligands still sits in a hollow of the terrace.", "r²SCAN+rVV10": 5.14, "rev-vdW-DF2": 4.41, "RPBE": 2.06}], "agreement": {"margin": 0.03, "all methods but RPBE": {"on_each_member's_sign": {"agree": 3, "disagree": 0}, "on_each_pair's_order": {"agree": 2, "disagree": 0, "too_close_to_tell": 1}}, "all methods": {"on_each_member's_sign": {"agree": 3, "disagree": 0}, "on_each_pair's_order": {"agree": 2, "disagree": 0, "too_close_to_tell": 1}}, "rev-vdW-DF2 against r²SCAN+rVV10": {"on_each_member's_sign": {"agree": 3, "disagree": 0}, "on_each_pair's_order": {"agree": 2, "disagree": 0, "too_close_to_tell": 1}, "mean_difference": -0.49, "mean_absolute_difference_as_percent_of_the_mean_size": 9.2, "mean_absolute_difference_in_changes_between_members_as_percent_of_their_mean_size": 73.8}, "RPBE against r²SCAN+rVV10": {"on_each_member's_sign": {"agree": 3, "disagree": 0}, "on_each_pair's_order": {"agree": 2, "disagree": 0, "too_close_to_tell": 1}, "mean_difference": -2.54, "mean_absolute_difference_as_percent_of_the_mean_size": 47.6, "mean_absolute_difference_in_changes_between_members_as_percent_of_their_mean_size": 173.8}}}, {"quantity": "the reaction energy, to the product in the gas, in eV", "methods_and_checks": ["Plane-wave PAW DFT on slabs in the DFT code, with no zero-point terms. A learned potential proposed the structures, r²SCAN+rVV10 converged them, and any other method is a single point on those. This sort of step hasn't been checked against measurements. In a related check of 14 measured bonds of H, O, Cl and I atoms to metals, r²SCAN+rVV10 overbound by a mean 12% (28% in the four with a halogen), where RPBE erred by 5%. RPBE has no dispersion term, so can put a state that dispersion binds, as it does a large adsorbed molecule, far too high. The methods' agreement is therefore also counted without it."], "members": [{"member": "0", "note": "Its own record lists a doubt.", "r²SCAN+rVV10": 5.6, "rev-vdW-DF2": 5.28, "RPBE": 3.63}, {"member": "1", "note": "Its own record lists a doubt.", "r²SCAN+rVV10": 5.32, "rev-vdW-DF2": 4.83, "RPBE": 2.8}, {"member": "2", "note": "Its own record lists a doubt. It counts from a form of the surface 0.12 eV below the prepared one. One of its adsorbed product's ligands still sits in a hollow of the terrace.", "r²SCAN+rVV10": 5.08, "rev-vdW-DF2": 4.36, "RPBE": 2.09}], "agreement": {"margin": 0.03, "all methods but RPBE": {"on_each_member's_sign": {"agree": 3, "disagree": 0}, "on_each_pair's_order": {"agree": 3, "disagree": 0}}, "all methods": {"on_each_member's_sign": {"agree": 3, "disagree": 0}, "on_each_pair's_order": {"agree": 3, "disagree": 0}}, "rev-vdW-DF2 against r²SCAN+rVV10": {"on_each_member's_sign": {"agree": 3, "disagree": 0}, "on_each_pair's_order": {"agree": 3, "disagree": 0}, "mean_difference": -0.51, "mean_absolute_difference_as_percent_of_the_mean_size": 9.6, "mean_absolute_difference_in_changes_between_members_as_percent_of_their_mean_size": 76.9}, "RPBE against r²SCAN+rVV10": {"on_each_member's_sign": {"agree": 3, "disagree": 0}, "on_each_pair's_order": {"agree": 3, "disagree": 0}, "mean_difference": -2.49, "mean_absolute_difference_as_percent_of_the_mean_size": 46.8, "mean_absolute_difference_in_changes_between_members_as_percent_of_their_mean_size": 196.2}}}]}